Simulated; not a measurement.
{"formula": "Ce2SnH2", "space_group": "I4/mmm", "property": "orbital make-up of the electronic states", "method": {"name": "r²SCAN, with Löwdin's projections of the states", "program": "our DFT code", "known_error": "In our tests on 61 crystals, our DFT code and VASP agreed within 0.05 eV on a centre and 1 point on a share nine times in ten, but another choice of orbitals often changes a share by 10 to 60% of itself, and typically moves a centre by 0.1 eV, or by 0.3 for an early metal's d and 0.7 for a metal's p."}, "notes": ["Our DFT code projects the states on free atoms' orbitals, made orthogonal by Löwdin's method, and our own script averages over energy, so counts and shares are approximate.", "A shell's centre is the mean energy of the middle 80% of its filled states, over all its element's atoms, and its marks are the means around their 10% and 90% points. Its count includes its share of the bonds, so a formally empty shell has one too.", "Energies are from the Fermi level, and states are counted down to −12 eV, or −17 for Ce 5d, Sn 5s and Sn 5p. A shell may have gaps between its marks, so its centre is a mean and needn't be a level. Weight in a distant band can pull a mark far out, and the centre too.", "Densities of states are of both spins, and are converged to about 5%, except beside narrow peaks and in dips. Those at the Fermi level are averaged over about 0.1 eV, so beside a steep edge they take in its tail.", "The rest of the states lies in shells that aren't named, such as most elements' outer s, or in no orbital, as between the atoms. Most metals' empty p shells aren't projected on, so their neighbours' counts and shares take in part of that weight.", "The d shell of Ce is wide enough to take in part of the neighbours' states, so its weight in the filled states and at the Fermi level can be too high.", "These states are calculated without spin–orbit coupling, which would split Ce 4f and Sn 5p.", "The remaining notes are on the crystal's structure and ground state.", "r²SCAN leaves the 4f electron of trivalent Ce at the Fermi level, which can make an insulator a metal. A partly filled 4f shell has several states in r²SCAN, and a calculation can end in one that is up to 0.1 eV per atom above the lowest.", "r²SCAN can give a metal moments that are too large, or that the real one lacks, and can choose the wrong order."], "values": {"filled_shells": {"Ce 5d": {"electrons_per_atom": 2.1, "centre_eV": -2.68, "lower_mark_eV": -5.8, "upper_mark_eV": -0.6}, "Ce 4f": {"electrons_per_atom": 1.2, "centre_eV": -0.48, "lower_mark_eV": -1.7, "upper_mark_eV": -0.3}, "Sn 5s": {"electrons_per_atom": 1.4, "centre_eV": -6.98, "lower_mark_eV": -7.5, "upper_mark_eV": -6.0}, "Sn 5p": {"electrons_per_atom": 2.8, "centre_eV": -1.57, "lower_mark_eV": -2.7, "upper_mark_eV": -0.6}, "H 1s": {"electrons_per_atom": 1.1, "centre_eV": -4.71, "lower_mark_eV": -5.2, "upper_mark_eV": -3.4}}, "states_at_the_fermi_level_per_eV_per_atom": 0.23, "mean_states_per_eV_per_atom_in_ranges_from_the_fermi_level": {"−1.5 to 0 eV": 0.66, "−0.3 to 0 eV": 0.35, "0 to 0.3 eV": 0.29, "0 to 1.5 eV": 2.34}, "shares_at_the_fermi_level_percent": {"Ce 4f": 53, "Ce 5d": 27, "Sn 5p": 16, "H 1s": 1, "the rest": 2}, "states_at_the_fermi_level_per_eV_per_atom_of_its_element": {"Ce 5d": 0.15, "Ce 4f": 0.3, "Sn 5s": 0.005, "Sn 5p": 0.18, "H 1s": 0.005}}, "structure": {"cell": {"a": 4.181, "c": 11.165}, "sites": [["Ce", "4e", 0, 0, 0.3492], ["Sn", "2a", 0, 0, 0], ["H", "4d", 0, 0.5, 0.25]], "relaxed_in": "r²SCAN", "starting_structure": "a calculated one from the Open Quantum Materials Database"}, "ground_state": {"method": "r²SCAN", "program": "our DFT code", "energy_above_hull_meV_per_atom": 0, "magnetic_order": "antiferromagnetic"}, "notes_on_the_results": {"notes": ["Within 1.5 eV of the Fermi level the density of states, per eV and atom and averaged over about 0.1 eV, is highest (5.77) at +1.45 eV. Within 1.5 eV of the Fermi level it is lowest (0.21) at +0.05 eV."]}, "run_times": {"this_property": ["Our DFT code, r²SCAN single point with density of states (10 atoms, 324 k-points, 1,536-point k-mesh for the density of states, spin-polarised): 27 s on 16 vCPUs (Intel Xeon)."]}}